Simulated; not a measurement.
{"formula": "RhPdPt6", "space_group": "P4/mmm", "property": "relaxed structure and formation energy", "method": {"name": "r²SCAN", "program": "dft", "known_error": "On alloys and other crystals with few anions or none in our tests, it missed measured formation enthalpies by 0.05 eV per atom and volumes by 1.5% on average. Its competing phases and elements may have used any of our builds. Put on one zero, their energies agreed within 0.13 meV per atom in nine of ten, but about one magnetic run in fifty ended in another state."}, "notes": ["A learned potential took the relaxation's first steps, and DFT finished it. No distortion of lower symmetry was looked for, except any that an order of spins or orbitals brings, so the crystal may be unstable against one.", "The values with spin–orbit coupling rest on a further run, with no atom moved and the spins started along c. All the others leave it out.", "The hull is built from a list of measured and predicted phases of these elements, in the same method. Most of those were relaxed by a learned potential and then loosely by DFT, which in a few left the potential's cell as it was.", "In our tests the cohesive energies of 22 transition metals missed by 0.4 eV per atom on average, and a compound carries its elements' errors in proportion.", "The states at the Fermi level are averaged over about 0.1 eV.", "A label such as Pt1 counts that element's sites, in the structure's order.", "The formation energy is relative to fcc Rh, fcc Pd (ferromagnetic in r²SCAN, unlike the real metal; the moments lower that metal by about 10 meV per Pd atom) and fcc Pt.", "Our list of phases has no other structure of this formula, so none was compared.", "The magnetic orders were compared without spin–orbit coupling, which is strong on Rh, and can change which is lowest.", "r²SCAN can give a metal moments that are too large, or that the real one lacks, and can choose the wrong order."], "caution": "Some of these results are doubtful; see the notes after them.", "structure": {"cell": {"a": 3.922, "c": 7.859}, "sites": [["Rh", "1a", 0, 0, 0], ["Pd", "1b", 0, 0, 0.5], ["Pt", "1c", 0.5, 0.5, 0], ["Pt", "1d", 0.5, 0.5, 0.5], ["Pt", "4i", 0, 0.5, 0.247]], "relaxed_in": "r²SCAN", "before_relaxation": {"source": "a calculated one from the Alexandria database", "space_group": "P4/mmm", "cell": {"a": 3.954, "c": 7.901}, "sites": [["Rh", "1a", 0, 0, 0], ["Pd", "1b", 0, 0, 0.5], ["Pt", "1c", 0.5, 0.5, 0], ["Pt", "1d", 0.5, 0.5, 0.5], ["Pt", "4i", 0, 0.5, 0.2474]]}}, "values": {"formation_energy_eV_per_atom": -0.033, "energy_above_hull_meV_per_atom": 0, "cohesive_energy_eV_per_atom": 5.49, "band_gap_eV": 0.0, "states_at_fermi_level_per_eV_per_atom": 1.17, "unenhanced_sommerfeld_coefficient_mJ_per_K2_per_mol_of_atoms": 2.75, "density_g_per_cm3": 18.96, "volume_Å3_per_atom": 15.11, "magnetic_order": "ferromagnetic", "kind_of_order_is_decided_in_this_method": true, "net_moment_μB_per_formula_unit": 3.89, "formation_energy_with_spin_orbit_eV_per_atom": -0.032, "band_gap_with_spin_orbit_eV": 0.0, "states_at_fermi_level_with_spin_orbit_per_eV_per_atom": 1.43, "dimensions_of_bonding": 3, "is_polar": false, "nearest_neighbours_Å": {"Pt–Pt": 2.76, "Rh–Pt": 2.76, "Pd–Pt": 2.77}, "neighbours": {"Rh": "12 Pt (8 at 2.76 and 4 at 2.77 Å) [cuboctahedron]", "Pd": "12 Pt (4 at 2.77 and 8 at 2.79 Å) [cuboctahedron]", "Pt1": "8 Pt at 2.76 Å and 4 Rh at 2.77 Å [cuboctahedron]", "Pt2": "4 Pd at 2.77 Å and 8 Pt at 2.79 Å [cuboctahedron]", "Pt3": "2 Rh at 2.76 Å, 8 Pt (2 at 2.76, 4 at 2.77 and 2 at 2.79 Å) and 2 Pd at 2.79 Å [cuboctahedron]"}, "shortest_distances_of_other_pairs_Å": {"Rh–Rh": 3.92, "Pd–Pd": 3.92, "Rh–Pd": 3.93}, "lowest_mixture_of_other_formulas": [{"formula": "RhPt3", "space_group": "I4/mmm", "share_of_atoms": 0.5, "formation_energy_eV_per_atom": -0.025, "structure_is_from": "the Materials Project"}, {"formula": "PdPt3", "space_group": "Cmmm", "share_of_atoms": 0.5, "formation_energy_eV_per_atom": -0.03, "structure_is_from": "Alexandria"}], "energy_above_that_mixture_meV_per_atom": -5}, "notes_on_the_results": {"notes": ["The relaxed crystal is itself among the listed phases, one from Alexandria.", "Spin–orbit coupling's change in the states at the Fermi level is so large that it may come from a sharp peak in the density of states, and is then unreliable."]}, "run_times": {"relaxation_and_ground_state": ["The learned potential PET-MAD, first guess at the structure, which DFT may not use (8 atoms): 11 s on 4 vCPUs (Intel Xeon).", "r²SCAN single point, 15 runs (8 atoms): from 9 s (384 k-points, light settings) to 30 s (810 k-points, spin-polarised) on 4 vCPUs (AMD EPYC), summing to 4.2 min.", "r²SCAN single point, 6 runs (16 atoms, spin-polarised, light settings): from 29 s (192 k-points) to 70 s (200 k-points) on 16 vCPUs (AMD EPYC), summing to 4.4 min.", "r²SCAN relaxation, 3 runs (8 atoms, 4 steps): from 9 s (810 k-points) to 16 s (810 k-points, spin-polarised) on 16 vCPUs (AMD EPYC), summing to 35 s.", "r²SCAN relaxation (8 atoms, 294 k-points, 5 steps): 13 s on 4 vCPUs (AMD EPYC).", "r²SCAN single point with band energies (8 atoms, 810 k-points, bands at 186 k-points, spin-polarised): 18 s on 16 vCPUs (AMD EPYC).", "r²SCAN single point with density of states (8 atoms, 144 k-points, 1,152-point k-mesh for the density of states, spin-polarised): 29 s on 4 vCPUs (AMD EPYC).", "r²SCAN+SOC single point with density of states (8 atoms, 144 k-points, 1,152-point k-mesh for the density of states): 31 s on 16 vCPUs (AMD EPYC).", "Together these used 1.9 vCPU-hours."]}}